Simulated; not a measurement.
{"formula": "K2PdPuO6", "space_group": "I4/mmm", "property": "band gap", "method": {"name": "HSE06, without phonons or spin–orbit coupling", "program": "dft"}, "notes": ["HSE06 exaggerates a metal's splitting of the spins, and can make a half-metal of one that really has no such gap, or no moments.", "The calculation keeps the crystal's symmetry, so it could miss a gap that needs orbitals or charges to order, or atoms to pair.", "Spin–orbit coupling, which is left out, can open a gap in a partly filled 4d or 5d shell.", "The remaining notes are on the crystal's structure and ground state.", "A partly filled 5f shell has several states in r²SCAN, and a calculation can end in one that is up to 0.1 eV per atom above the lowest, with another gap and another ranking of the magnetic orders.", "r²SCAN puts the filled 5f levels of plutonium too high and the empty ones too low, which can close a gap, and then makes its magnetic order unreliable.", "Without a U, r²SCAN can turn an insulating oxide or halide with moments into a metal.", "r²SCAN can give a metal moments that are too large, or that the real one lacks, and can choose the wrong order."], "caution": "Some of these results are doubtful; see the notes after them.", "structure": {"cell": {"a": 5.687, "c": 9.377}, "sites": [["K", "4d", 0, 0.5, 0.25], ["Pd", "2a", 0, 0, 0], ["Pu", "2b", 0, 0, 0.5], ["O", "4e", 0, 0, 0.3037], ["O", "8h", 0.241, 0.241, 0]], "relaxed_in": "r²SCAN", "starting_structure": "a calculated one from the Alexandria database"}, "values": {"band_gap_eV": 0.0, "gap_of_one_spin_eV": 2.22}, "ground_state": {"method": "r²SCAN", "program": "dft", "energy_above_hull_meV_per_atom": 92, "band_gap_eV": 0.0, "band_gap_with_spin_orbit_eV": 0.0, "magnetic_order": "ferrimagnetic"}, "notes_on_the_results": {"notes": ["It is a half-metal in HSE06: the majority spin has a gap of 2.22 eV, with the Fermi level about 0.3 eV above the gap's lower edge.", "In r²SCAN it is a half-metal too.", "The remaining notes are on the crystal's structure and ground state.", "The ground state's moments on plutonium are the spins alone, without the orbital moments that spin–orbit coupling brings. The real moments on plutonium, and their order, may be quite different, or they may vanish.", "In its magnetic order, a distortion shifts atoms by up to 0.03 Å, which is averaged out in the structure that is given."], "on_the_method": {"known_error": "In our tests HSE06 and r²SCAN disagreed on which magnets are half-metals, as on Co₂MnSi and Co₂FeSi, and we have no test of one spin's gap against measurement."}}, "run_times": {"this_property": ["HSE06 single point with band energies (20 atoms, 64 k-points, bands at 4 k-points, spin-polarised): 8.5 min on 16 vCPUs (Intel Xeon).", "HSE06 single point with band energies (20 atoms, 64 k-points, bands at 4 k-points, spin-polarised): 22 min on 32 vCPUs (Intel Xeon).", "PBEsol+U single point, 6 runs (20 atoms, 8 k-points, spin-polarised): 17 s to 1.8 min each on 4 vCPUs (Intel Xeon), summing to 4.8 min.", "PBEsol+U search for the lowest filling of the orbitals (20 atoms, 8 k-points, spin-polarised, light settings): 2.2 min on 4 vCPUs (Intel Xeon).", "Together these used 15 vCPU-hours."]}}